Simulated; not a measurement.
{"formula": "C3H7O2N", "space_group": "P-1", "property": "refractive index and optical absorption", "method": {"name": "r²SCAN+rVV10 by independent particles, moved to HSE06's gap, without excitons, local fields, phonons or spin–orbit coupling", "program": "dft", "known_error": "In our tests on three crystals of molecules or rare-gas atoms the refractive index was 6 to 9% too high, partly because their relaxed cells are denser than the measured ones."}, "notes": ["Local fields, which are strong in a molecule or a molecular ion, would lower the index most along its bonds, and can halve the birefringence, though they hardly changed a carbonate's.", "The onsets rest on HSE06's gap, which is too narrow in such crystals, and leave out excitons, which lower a real edge and so take back much of that error, or reverse it. In our two tests, that gap lay 0.3 and 0.4 eV above the measured edge of absorption.", "Coordinates of k are in the reciprocal axes of the conventional cell.", "The remaining notes are on the crystal's structure and ground state.", "In a crystal of molecules, the gap in r²SCAN+rVV10 was typically 35 to 45% narrower than by G₀W₀ in our tests."], "values": {"refractive_index_at_long_wavelengths": 1.53, "electronic_permittivity": 2.33, "refractive_index_at_589_nm": 1.54, "refractive_index_at_589_nm_by_polarisation": {"at 15° from c": 1.45, "at 26° from b": 1.57, "at 21° from a": 1.6}, "birefringence_at_long_wavelengths": 0.14, "birefringence_at_589_nm": 0.147, "abbe_number": 65, "onset_of_direct_absorption_at_1_per_μm_eV": 7.57, "onset_above_band_gap_eV": 0.06, "onset_of_direct_absorption_at_10_per_μm_eV": 7.66, "direct_absorption_at_589_nm_per_μm": 0, "efficiency_of_an_ideal_solar_cell_0.5_μm_thick_by_direct_absorption_percent": 0.0}, "structure": {"cell": {"a": 4.925, "b": 7.042, "c": 7.027, "alpha": 79.57, "beta": 72.49, "gamma": 77.51}, "sites": [["C", "2i", 0.0402, 0.2712, 0.3417], ["C", "2i", 0.0755, 0.2159, 0.8589], ["C", "2i", 0.173, 0.4075, 0.7622], ["H", "2i", -0.082, 0.2315, 0.0049], ["H", "2i", -0.0228, 0.1606, 0.7647], ["H", "2i", 0.2655, 0.0134, 0.4296], ["H", "2i", 0.2744, 0.4622, 0.855], ["H", "2i", 0.2613, 0.1073, 0.8823], ["H", "2i", 0.3252, 0.3965, 0.6138], ["H", "2i", 0.4692, 0.2007, 0.3275], ["O", "2i", 0.0837, 0.4525, 0.2583], ["O", "2i", 0.2023, 0.7754, 0.5977], ["N", "2i", 0.2857, 0.1473, 0.3481]], "relaxed_in": "r²SCAN+rVV10", "starting_structure": "a measured one from the Crystallography Open Database"}, "ground_state": {"method": "r²SCAN+rVV10", "program": "dft", "energy_above_hull_meV_per_atom": 107, "magnetic_order": "none"}, "notes_on_the_results": {"notes": ["Every transition is moved up by 1.14 eV, which makes the least direct gap 7.57 eV, as in HSE06. The band gap in HSE06 is 7.51 eV, and without phonons nothing is absorbed between the two.", "The transition across r²SCAN+rVV10's least direct gap, at a point near k = (0.01, 0.16, 0.45), is weak: its Kane energy 2|p|²/m is 0.24 eV, as a mean over polarisations. The first transition at that point whose mean Kane energy is 1 eV or more lies 0.17 eV higher. But absorption is strong just above that gap, so the transition across the least direct gap doesn't describe the edge.", "Some polarisation reaches 1 per μm at 7.57 eV, and at 7.68 eV all of them do, a spread of 0.11 eV. The first polarisation lies at 49° from a and the last at 36° from b, 87° apart.", "Up to 15 eV, the mean ε₂, smoothed by 0.1 eV, has peaks of 3.1 at 8.2 eV and 3.0 at 13.4 eV.", "The remaining notes are on the crystal's structure and ground state.", "Its volume ends 13% smaller and its cell's c ends 9% shorter than in the measured structure from which it began. The calculation leaves out thermal and zero-point expansion.", "Another structure of this formula, a measured one (COD 4501605) in space group Pna2_1, made of separate C₃H₇O₂N molecules whose atoms are bonded differently, lies 32 meV per atom below the crystal."]}, "run_times": {"this_property": ["HSE06 single point with band energies (26 atoms, 24 k-points, bands at 7 k-points): 14 s on 16 vCPUs (AMD EPYC).", "r²SCAN+rVV10 single point with independent-particle optics (26 atoms, 84 k-points, 98 bands, k·p interpolation between the k-points): 18 s on 16 vCPUs (AMD EPYC).", "r²SCAN+rVV10 single point with independent-particle optics (26 atoms, 84 k-points, 1 k-point for the optics, 44 empty bands): 10 s on 16 vCPUs (AMD EPYC).", "Together these used 11 vCPU-minutes."]}}